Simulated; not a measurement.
{"formula": "La7IrPt4", "space_group": "Cm", "property": "Mössbauer parameters", "of": {"nucleus": "193Ir"}, "method": {"name": "r²SCAN", "program": "dft", "known_error": "These runs use's own PAW data, which differ from the ground state's."}, "notes": ["Spin–orbit coupling is left out, which can move the gradients at and beside Ir and Pt. In our tests it moved some heavy elements' by next to nothing, and Bi's in Bi₂Se₃ by over half."], "values": {"sites": {"Ir": {"isomer_shift_mm_per_s": 3.74, "quadrupole_splitting_mm_per_s": -0.35, "Vzz_1e21_V_per_m2": -2.19, "asymmetry": 0.39, "Vzz_axis": "at 76° to its shortest bond (to La)"}}}, "structure": {"cell": {"a": 13.926, "b": 4.143, "c": 12.717, "beta": 105.4}, "sites": [["La", "2a", 0, 0, 0], ["La", "2a", 0.0734, 0, 0.3098], ["La", "2a", 0.2313, 0, 0.8672], ["La", "2a", 0.385, 0, 0.4146], ["La", "2a", 0.4749, 0, 0.7262], ["La", "2a", 0.6884, 0, 0.5788], ["La", "2a", 0.7715, 0, 0.1443], ["Ir", "2a", 0.6193, 0, 0.9369], ["Pt", "2a", 0.0337, 0, 0.5436], ["Pt", "2a", 0.427, 0, 0.181], ["Pt", "2a", 0.7293, 0, 0.3622], ["Pt", "2a", 0.8479, 0, 0.7866]], "relaxed_in": "r²SCAN", "starting_structure": "a calculated one from the Alexandria database"}, "ground_state": {"method": "r²SCAN", "program": "dft", "energy_above_hull_meV_per_atom": 11, "magnetic_order": "none"}, "notes_on_the_results": {"notes": ["The parameters are for atoms at rest. Velocities are for the γ ray of 73 keV. The splitting has the sign of eQVzz, for the ground level's tabulated quadrupole moment Q of +751 mb (Stone, IAEA, INDC(NDS)-0833, 2021).", "By Löwdin's projections in the DFT code, Ir's d orbitals hold 8.12 electrons, and dxy + dx²−y² − (dxz + dyz)/2 − dz² is +0.03, with z along the axis of Vzz. These counts move charge from anions to cations, so they compare only between sites with like neighbours, and to about 0.03 electron. A positive imbalance makes Vzz more positive, but uneven p orbitals, which aren't counted, often outweigh it.", "The isomer shift is against Ir metal, from the density at the nucleus by a straight line that is fitted to the measured shifts of 7 sites. So few sites make the known error itself unsure, and five of them are complex ions, which we calculated in salts of our own choice."]}, "run_times": {"this_property": ["r²SCAN single point with electric field gradients (12 atoms, 576 k-points): 2.2 min on 16 vCPUs (Intel Xeon).", "r²SCAN single point with electric field gradients on a coarser k-mesh as a check (12 atoms, 288 k-points): 3.0 min on 4 vCPUs (Intel Xeon).", "r²SCAN single point (12 atoms, 288 k-points): 41 s on 16 vCPUs (AMD EPYC).", "Together these used 58 vCPU-minutes."]}}